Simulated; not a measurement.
{"material": "amorphous SiO₂/largely crystalline HfO₂ with an oxide layer of 75% Ac and 25% Ce", "family": "dipole layers between amorphous silica and largely crystalline hafnia", "design": {"dopant": "Ac", "codopant": "Ce", "share": 25}, "added_cations_1e14_per_cm2": {"Ac": 5.44, "Ce": 1.81}, "method": "Learned potentials made this structure. NEP89 quenched the two films, and PET-MAD relaxed them, and then, with every mass set to 25 u, melted the middle of the stack at 5000 K, held it at 3200 K for 4.5 ps, cooled it to 1400 K in 9 ps and then to 100 K, and relaxed it. r²SCAN at 500 eV (PAW, Γ point, dipole correction) then relaxed it for up to 12 steps, towards 0.12 eV/Å. Atoms tagged 0 stayed where the potentials put them, and those tagged 2 moved as one body. The undoped stacks' and crystalline oxides' values were calculated beforehand in the DFT code, with the same PAW files. A threshold shift is the vacuum step of a blank, which is the same stack with a layer of HfO₂, less this stack's.", "check_against_measurements": "This method missed its check: for six elements, differences between mean shifts were 0.32 V off, where 0.25 was allowed and predicting no change gives 0.44. That supports a large change's direction, and not its size. The other quantities are unchecked. No measured shift was compared for Ac. No measured shift was compared for Ce.", "limits": "There is no silicon channel, gate metal or fixed charge, and the layer was put at the interface by hand. The potentials have no explicit long-range electrostatics. PET-MAD's energies favour large dipoles more than r²SCAN's do, so it probably exaggerates differences between layers. The slab's free faces can set its gap. The melt's height is fixed by an assumed volume for each oxide, which the added thickness mostly repeats.", "note": "This is one small glass. Its step scatters from glass to glass by 0.6 to 1.2 V, depending on the layer, so only the mean of many is a prediction. A state's shares are as the DFT code divides it among the atoms, and another division would give other shares.", "zero_of_the_shifts": "The blank only adds HfO₂ to HfO₂, which should shift nothing, yet its vacuum step lies 0.26 ± 0.05 V from that of the stack with no layer, for an unknown cause. So the zero of these shifts is unsure by about that much, and those from the blank were mostly more negative than the measured ones.", "threshold_shift_of_all_cells_V": {"mean": -0.518, "standard_error": 0.067, "cells": 126, "mean_from_the_stack_with_no_layer": -0.249}, "r2SCAN": {"vacuum_step_hafnia_less_silica_eV": -1.241, "slab_gap_eV": 1.461, "highest_filled_state_shares": {"O": 0.93, "Si": 0.0, "Hf": 0.04, "Ce": 0.01, "Ac": 0.01}, "lowest_empty_state_shares": {"O": 0.04, "Si": 0.0, "Hf": 0.0, "Ce": 0.96, "Ac": 0.0}, "threshold_shift_V": -0.035, "largest_force_left_eV_per_angstrom": 0.086, "dopants": {"Ac": {"effective_coordination_number": 5.76, "oxygen_bond_angstrom": 2.547, "share_of_its_oxygens_on_Si": 0.54, "share_of_its_oxygens_on_Hf": 0.57}, "Ce": {"effective_coordination_number": 5.63, "oxygen_bond_angstrom": 2.284, "share_of_its_oxygens_on_Si": 0.69, "share_of_its_oxygens_on_Hf": 0.31}}, "Si_O_Si_bridges": 38, "oxygens_on_one_Si": 20, "O_O_bonds": 0}, "structure_from_the_learned_potentials": {"cell_angstrom": [10.5, 10.5, 30.0], "elements": "O O O O O O Si O Si Si Si O O O O O Si Si Si O O O O O O Si Si Si O O O Si O O O O Si O O O O Si O O O O Si Si O O Si Si O O Si O O O O O Si Si Si Si O O O Si O O O Si O O Hf O O Hf Hf Hf O O O Hf O O O O Hf O O O Hf O O Hf O O O O Hf O Hf O O Hf O O O O O O Hf Hf Hf O Hf Hf O O O Hf Hf O Hf O O O Hf O Hf O O O O O O O O Hf Hf O O Hf O O O O Ce O O O Ac Ac O O O Ac O Ce Ac O Ac O Ac", "tags": "010001100100101110101101100111011110100001101111011100001100000110101010222211121121122122122121222111221222211122111111122211121211212121222211111111111111111111111", "positions_angstrom": [[2.609, 7.785, 8.344], [5.305, 7.295, 11.106], [5.663, 5.964, 8.561], [4.306, 8.141, 6.396], [8.296, 1.01, 6.233], [7.372, 8.604, 12.175], [8.034, 2.657, 13.705], [8.242, 5.737, 7.556], [5.286, 4.387, 8.495], [8.62, 5.423, 12.844], [10.488, 8.053, 6.51], [6.395, 3.799, 7.486], [5.271, 8.98, 19.766], [2.153, 3.563, 5.776], [5.1, 3.791, 9.996], [1.158, 9.671, 9.643], [5.118, 3.085, 14.648], [8.825, 5.439, 6.07], [1.262, 8.094, 9.2], [3.838, 4.085, 7.833], [4.043, 1.459, 9.265], [1.874, 5.068, 12.114], [0.274, 1.742, 6.066], [3.848, 2.481, 11.83], [0.323, 1.11, 13.028], [6.728, 1.001, 6.563], [0.624, 3.317, 6.31], [4.246, 10.257, 19.808], [7.676, 7.045, 9.852], [9.575, 0.01, 10.936], [6.477, 1.127, 8.191], [5.372, 0.489, 9.227], [0.65, 1.882, 9.981], [5.841, 0.358, 10.761], [2.333, 9.529, 13.775], [6.797, 8.0, 7.58], [0.95, 3.39, 9.421], [1.538, 8.068, 5.992], [9.853, 0.628, 8.26], [2.889, 5.972, 6.321], [6.051, 10.086, 6.139], [0.686, 5.702, 11.237], [0.153, 4.543, 10.216], [4.785, 4.361, 5.416], [8.994, 7.479, 16.428], [2.503, 3.543, 9.853], [3.473, 8.468, 14.207], [0.059, 0.387, 9.694], [9.567, 6.902, 5.772], [9.876, 6.116, 12.1], [9.492, 0.327, 12.524], [6.895, 7.377, 11.268], [9.976, 4.324, 5.74], [4.895, 9.647, 8.46], [7.15, 6.618, 8.373], [6.222, 2.207, 5.579], [6.4, 2.943, 13.572], [1.2, 7.056, 10.451], [7.487, 4.775, 5.307], [0.604, 3.731, 7.864], [3.409, 4.463, 6.299], [5.507, 8.925, 7.142], [6.265, 3.812, 5.865], [3.825, 2.699, 10.258], [3.176, 6.936, 13.697], [0.049, 7.833, 8.162], [8.788, 3.798, 12.813], [2.859, 7.511, 6.76], [7.209, 5.951, 12.179], [9.984, 9.557, 6.161], [8.177, 1.295, 12.764], [9.77, 0.587, 6.653], [8.858, 3.537, 22.679], [1.865, 8.788, 22.686], [7.109, 10.202, 23.164], [3.609, 1.142, 24.693], [3.804, 5.699, 16.943], [5.279, 3.062, 20.562], [1.82, 4.376, 20.284], [5.36, 2.289, 24.267], [1.294, 1.352, 15.67], [4.81, 1.224, 20.133], [3.614, 8.833, 24.644], [0.755, 10.228, 14.736], [3.695, 4.351, 21.019], [1.862, 6.066, 22.876], [7.111, 6.393, 24.688], [10.384, 0.104, 20.962], [7.11, 4.952, 23.163], [1.861, 3.538, 22.682], [7.609, 5.225, 17.474], [5.363, 3.535, 22.68], [3.61, 10.201, 23.168], [10.336, 7.551, 20.96], [8.86, 8.786, 22.682], [7.678, 7.369, 17.907], [0.112, 6.393, 24.691], [5.359, 0.815, 22.879], [7.111, 1.143, 24.689], [7.674, 7.656, 20.139], [0.261, 7.794, 17.725], [1.744, 6.174, 19.532], [8.859, 2.29, 24.264], [3.612, 3.584, 24.638], [5.653, 6.587, 18.844], [1.863, 7.537, 24.268], [1.861, 0.816, 22.878], [0.11, 1.144, 24.691], [3.612, 6.391, 24.689], [0.481, 9.412, 16.49], [3.716, 7.101, 21.085], [1.515, 2.951, 19.032], [0.11, 10.203, 23.167], [3.611, 4.952, 23.163], [9.074, 9.135, 20.472], [4.943, 8.942, 13.778], [5.643, 4.964, 17.349], [2.617, 5.87, 15.428], [7.036, 5.463, 21.101], [3.149, 9.874, 20.937], [9.037, 1.51, 18.736], [5.361, 7.538, 24.264], [1.861, 2.289, 24.266], [0.11, 8.834, 24.642], [5.63, 7.173, 20.79], [1.561, 8.776, 18.932], [5.326, 3.654, 18.731], [8.86, 0.813, 22.876], [1.959, 7.891, 20.687], [5.359, 8.787, 22.68], [8.739, 1.657, 20.688], [7.223, 2.793, 20.636], [5.361, 6.064, 22.874], [10.441, 4.688, 21.06], [7.108, 8.835, 24.639], [5.77, 3.258, 16.11], [7.111, 3.586, 24.641], [3.71, 10.311, 18.251], [0.108, 3.585, 24.638], [0.11, 4.953, 23.164], [8.861, 7.538, 24.268], [8.861, 6.065, 22.877], [9.213, 8.967, 18.522], [8.988, 6.004, 20.566], [6.679, 9.224, 17.351], [8.541, 2.591, 15.225], [8.579, 5.853, 14.381], [1.378, 4.372, 15.056], [5.734, 0.42, 12.948], [9.513, 9.657, 13.678], [7.607, 10.496, 20.922], [6.115, 6.99, 16.362], [7.156, 1.124, 17.041], [2.007, 2.72, 13.552], [1.032, 6.493, 16.443], [4.278, 1.732, 14.406], [6.779, 0.205, 14.802], [1.226, 0.76, 18.173], [9.517, 6.283, 18.666], [4.621, 8.224, 17.528], [4.285, 5.494, 12.003], [4.168, 4.371, 14.276], [9.655, 4.81, 16.258], [3.266, 8.182, 15.808], [7.494, 8.237, 14.608]]}, "structure_after_r2SCAN": {"cell_angstrom": [10.5, 10.5, 30.0], "elements": "O O O O O O Si O Si Si Si O O O O O Si Si Si O O O O O O Si Si Si O O O Si O O O O Si O O O O Si O O O O Si Si O O Si Si O O Si O O O O O Si Si Si Si O O O Si O O O Si O O Hf O O Hf Hf Hf O O O Hf O O O O Hf O O O Hf O O Hf O O O O Hf O Hf O O Hf O O O O O O Hf Hf Hf O Hf Hf O O O Hf Hf O Hf O O O Hf O Hf O O O O O O O O Hf Hf O O Hf O O O O Ce O O O Ac Ac O O O Ac O Ce Ac O Ac O Ac", "tags": "010001100100101110101101100111011110100001101111011100001100000110101010222211121121122122122121222111221222211122111111122211121211212121222211111111111111111111111", "positions_angstrom": [[2.609, 7.785, 8.344], [5.344, 7.566, 10.942], [5.663, 5.964, 8.561], [4.306, 8.141, 6.396], [8.296, 1.01, 6.233], [7.552, 8.591, 12.091], [8.008, 2.898, 13.662], [8.242, 5.737, 7.556], [5.286, 4.387, 8.495], [8.506, 5.643, 12.756], [10.488, 8.053, 6.51], [6.395, 3.799, 7.486], [5.296, 9.424, 19.705], [2.153, 3.563, 5.776], [5.103, 3.802, 10.0], [1.145, 9.698, 9.641], [5.132, 3.534, 14.548], [8.825, 5.439, 6.07], [1.259, 8.13, 9.19], [3.838, 4.085, 7.833], [4.027, 1.498, 9.204], [1.733, 5.213, 12.18], [0.274, 1.742, 6.066], [3.876, 2.363, 11.804], [0.258, 1.442, 12.979], [6.728, 1.001, 6.563], [0.624, 3.317, 6.31], [4.279, 10.703, 19.724], [7.737, 7.068, 9.797], [9.572, 0.176, 10.929], [6.477, 1.127, 8.191], [5.352, 0.508, 9.214], [0.732, 1.915, 9.918], [5.828, 0.447, 10.744], [2.318, 9.922, 13.627], [6.797, 8.0, 7.58], [0.98, 3.444, 9.428], [1.538, 8.068, 5.992], [9.853, 0.628, 8.26], [2.889, 5.972, 6.321], [6.051, 10.086, 6.139], [0.592, 5.793, 11.218], [0.148, 4.595, 10.193], [4.785, 4.361, 5.416], [8.967, 7.812, 16.34], [2.527, 3.632, 9.929], [3.451, 8.842, 14.037], [0.077, 0.444, 9.686], [9.567, 6.902, 5.772], [9.751, 6.3, 11.95], [9.456, 0.619, 12.484], [6.922, 7.464, 11.177], [9.976, 4.324, 5.74], [4.895, 9.647, 8.46], [7.15, 6.618, 8.373], [6.222, 2.207, 5.579], [6.394, 3.258, 13.483], [1.248, 7.091, 10.435], [7.487, 4.775, 5.307], [0.604, 3.731, 7.864], [3.409, 4.463, 6.299], [5.507, 8.925, 7.142], [6.265, 3.812, 5.865], [3.838, 2.706, 10.25], [3.109, 7.32, 13.532], [0.049, 7.833, 8.162], [8.819, 4.042, 12.841], [2.859, 7.511, 6.76], [7.078, 5.983, 12.024], [9.984, 9.557, 6.161], [8.119, 1.566, 12.678], [9.77, 0.587, 6.653], [8.84, 3.963, 22.569], [1.847, 9.214, 22.576], [7.09, 10.628, 23.055], [3.59, 1.568, 24.584], [3.763, 6.122, 16.81], [5.293, 3.53, 20.442], [1.838, 4.923, 20.107], [5.342, 2.715, 24.157], [1.299, 1.669, 15.561], [4.835, 1.672, 20.061], [3.596, 9.259, 24.535], [0.737, 10.547, 14.651], [3.689, 4.832, 20.914], [1.843, 6.492, 22.767], [7.093, 6.819, 24.579], [10.371, 0.492, 20.896], [7.092, 5.378, 23.053], [1.843, 3.964, 22.572], [7.559, 5.642, 17.493], [5.345, 3.961, 22.57], [3.591, 10.627, 23.058], [10.314, 7.976, 20.854], [8.842, 9.212, 22.573], [7.662, 7.765, 17.818], [0.093, 6.819, 24.581], [5.34, 1.241, 22.769], [7.092, 1.569, 24.579], [7.651, 8.045, 20.077], [0.265, 8.197, 17.66], [1.709, 6.725, 19.325], [8.841, 2.716, 24.154], [3.593, 4.01, 24.529], [5.574, 7.035, 18.747], [1.844, 7.963, 24.159], [1.842, 1.242, 22.768], [0.091, 1.57, 24.582], [3.594, 6.817, 24.58], [0.439, 9.799, 16.416], [3.663, 7.572, 20.961], [1.521, 3.511, 18.878], [0.092, 10.629, 23.057], [3.592, 5.378, 23.053], [9.045, 9.548, 20.358], [4.914, 9.317, 13.572], [5.595, 5.406, 17.248], [2.572, 6.263, 15.304], [6.995, 5.828, 20.989], [3.155, 10.337, 20.834], [9.1, 1.865, 18.676], [5.343, 7.964, 24.155], [1.842, 2.715, 24.157], [0.091, 9.26, 24.532], [5.58, 7.591, 20.68], [1.5, 9.311, 18.845], [5.204, 4.092, 18.617], [8.842, 1.239, 22.767], [1.92, 8.407, 20.568], [5.34, 9.213, 22.57], [8.746, 2.07, 20.599], [7.236, 3.206, 20.425], [5.343, 6.49, 22.764], [10.468, 5.145, 20.948], [7.09, 9.261, 24.529], [5.805, 3.761, 15.99], [7.092, 4.012, 24.531], [3.757, 10.734, 18.163], [0.089, 4.011, 24.528], [0.092, 5.379, 23.054], [8.843, 7.964, 24.158], [8.843, 6.491, 22.767], [9.157, 9.335, 18.416], [8.962, 6.404, 20.448], [6.621, 9.614, 17.244], [8.487, 2.82, 15.194], [8.44, 6.201, 14.25], [1.396, 4.712, 15.106], [5.554, 0.855, 12.911], [9.475, 9.97, 13.651], [7.59, 10.92, 20.832], [6.093, 7.37, 16.281], [7.125, 1.547, 16.967], [2.017, 3.03, 13.562], [1.019, 6.989, 16.27], [4.28, 2.166, 14.441], [6.669, 0.601, 14.689], [1.224, 1.236, 18.03], [9.519, 6.672, 18.573], [4.628, 8.677, 17.402], [4.115, 5.85, 11.757], [4.191, 4.779, 14.076], [9.616, 5.271, 16.156], [3.32, 8.624, 15.654], [7.457, 8.593, 14.483]]}, "run_times": ["melt and quench of 2 cells with the learned potential PET-MAD, 64 runs (165 atoms): 2,107 to 7,137 s each on 4 vCPUs (AMD EPYC, Intel Xeon).", "r²SCAN relaxation, 128 runs (165 atoms): 450 to 18,720 s each on 16 vCPUs (AMD EPYC, Intel Xeon).", "HSE06 single point, 4 runs (165 atoms): 809 to 3,202 s each on 16 vCPUs (AMD EPYC, Intel Xeon)."]}